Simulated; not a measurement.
{"formula": "RbScIn2Br6", "space_group": "R-3", "property": "spin–orbit splittings at the band edges", "method": {"name": "r²SCAN with spin–orbit coupling", "program": "dft", "known_error": "In our tests on 11 semiconductors with no atom heavier than tellurium, r²SCAN's split-off energies were typically 5% under the measured ones (in Carrier and Wei, arXiv:cond-mat/0403409), while its gaps are usually too narrow, and its spin splittings have had only one test against measurement (Sakano et al., arXiv:1205.3005)."}, "notes": ["The bands, and so the gap, were made self-consistent with spin–orbit coupling, with no atom moved.", "The crystal has an inversion, which with time reversal keeps every level twofold, so no band's spins are split.", "Coordinates of k are in the reciprocal axes of the conventional cell.", "The remaining notes are on the crystal's structure and ground state.", "The gap of a halide in r²SCAN+rVV10 is typically 25 to 35% too narrow, by our tests."], "values": {"r²SCAN_gap_without_the_coupling_eV": 2.88, "r²SCAN_gap_with_the_coupling_eV": 2.86, "valence_top_at": "zone-boundary point k = (0, 0, 1.5)", "conduction_bottom_at": "Γ", "valence_spin_splitting_meV": 0, "valence_spin_splitting_coefficient_α_eV_Å": 0, "conduction_spin_splitting_meV": 0, "conduction_spin_splitting_coefficient_α_eV_Å": 0}, "structure": {"cell": {"a": 8.526, "c": 16.943}, "sites": [["Rb", "3a", 0, 0, 0], ["Sc", "3b", 0, 0, 0.5], ["In", "6c", 0, 0, 0.2707], ["Br", "18f", 0.0307, 0.2646, 0.5917]], "relaxed_in": "r²SCAN+rVV10", "starting_structure": "a calculated one from the Alexandria database"}, "ground_state": {"method": "r²SCAN+rVV10", "program": "dft", "energy_above_hull_meV_per_atom": 43, "magnetic_order": "none"}, "notes_on_the_results": {"notes": ["Without the coupling, the conduction edge at Γ has three levels within 98 meV. With it, the second pair of levels there lies 6.5 meV higher than the first, and the third 104 meV higher. The closest fit to one threefold level has a split-off energy of 11 meV. That doesn't count as a value, since unrelated levels can fit so small an energy by chance.", "Without the coupling, the valence edge isn't a threefold level that lies clear of the other bands, so it gets no split-off energy.", "The remaining notes are on the crystal's structure and ground state.", "The crystal's relaxation began in space group R3 with 10 atoms in the primitive cell, and ended within 0.03 Å of the higher symmetry of space group R-3."]}, "run_times": {"this_property": ["r²SCAN single point, 2 runs (10 atoms): 8 s (3×3×3 k-mesh) and 18 s (5×5×5 k-mesh) on 4 vCPUs (Intel Xeon).", "r²SCAN single point with band energies, 2 runs (10 atoms, 3×3×3 k-mesh): 15 s (bands at 14 k-points) and 32 s (bands at 47 k-points) on 4 vCPUs (Intel Xeon).", "r²SCAN+SOC single point with band energies (10 atoms, 3×3×3 k-mesh, with a search for the band edges over many further k-points): 16 s on 16 vCPUs (Intel Xeon).", "Together these used 9.1 vCPU-minutes."]}}